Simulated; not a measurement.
{"formula": "K2AgFeCl6", "space_group": "P2_1/c", "property": "effective masses", "method": {"name": "r²SCAN+U+rVV10 without spin–orbit coupling or phonons, as the bare bands' conductivity masses, averaged over each edge's carriers at 300 K", "program": "The DFT code and BoltzTraP2 26.3.1"}, "notes": ["A carrier's mass is the harmonic mean over directions.", "The distance to the next band is the least at one k-point, among the states within 0.1 eV of the edge.", "The moments are held in their order, which a real crystal may have lost at 300 K. Another order, even of nearly the same energy, can halve or double a heavy mass.", "Values are capped at 50 mₑ. A heavier mass is only rough, and the interpolation's noise can make it far too light.", "These masses can depend strongly on the U, and with the same U two codes differed by a quarter in one of our tests. Real carriers in such a crystal may hop as small polarons, which are left out.", "Coordinates of k are in the reciprocal axes of the conventional cell.", "The remaining notes are on the crystal's structure and ground state.", "In our tests on five chlorides and bromides, the gap in r²SCAN with a U was up to 1.5 eV too narrow.", "r²SCAN+U+rVV10 can choose the wrong magnetic order, or give one to a crystal that really has none."], "caution": "Some of these results are doubtful; see the notes after them.", "values": {"electron_mass_mₑ": 3.3, "electron_masses_by_direction_mₑ": {"along b": 2.5, "at 3° from a": 3.0, "at 3° from the normal to the ab plane": 5.8}, "electron_density_of_states_mass_mₑ": 3.0, "effective_density_of_conduction_states_at_300_K_per_cm3": 1.3e+20, "conduction_bottom_at": "zone-boundary point k = (0.5, 0.5, 0)", "distance_to_the_next_conduction_band_of_its_spin_eV": 0.11, "hole_mass_mₑ": 1.0, "hole_masses_by_direction_mₑ": {"along b": 0.64, "along a": 0.74, "normal to the ab plane": "over 50"}, "hole_density_of_states_mass_mₑ": 2.0, "effective_density_of_valence_states_at_300_K_per_cm3": 7.1e+19, "valence_top_at": "Γ", "distance_to_the_next_valence_band_of_its_spin_eV": 0.31}, "structure": {"cell": {"a": 6.904, "b": 7.127, "c": 12.073, "beta": 124.57}, "sites": [["K", "4e", 0.2312, 0.0635, 0.7506], ["Ag", "2a", 0, 0, 0], ["Fe", "2d", 0.5, 0, 0.5], ["Cl", "4e", 0.1786, 0.188, 0.4629], ["Cl", "4e", 0.28, 0.7179, 0.466], ["Cl", "4e", 0.3364, 0.0058, 0.2639]], "relaxed_in": "r²SCAN+U+rVV10 (U = 2.5 eV on Fe)", "starting_structure": "a calculated one from the Alexandria database"}, "ground_state": {"method": "r²SCAN+U+rVV10", "program": "dft", "energy_above_hull_meV_per_atom": 0, "magnetic_order": "antiferromagnetic"}, "notes_on_the_results": {"notes": ["Holes, whose edge lies at Γ: 0.64 mₑ along b, 0.74 along a and over 1100 normal to the ab plane, with a harmonic mean of 1.02. Their density-of-states mass, with all bands and valleys, is 2.00 mₑ. At the edge's own wavevector, the next band of its spin lies 0.45 eV lower. Among the states within 0.1 eV of the edge, that vertical distance falls to about 0.31 eV.", "The gap of these bands, 1.25 eV, is well under HSE06's, 2.16, but HSE06 can overstate the gaps of such compounds, so either may be the nearer."], "on_the_method": {"known_error": "We have no test on magnets or on bands as narrow as its electrons', whose masses depend strongly on the functional and the U, and whose real carriers often hop as small polarons."}}, "run_times": {"this_property": ["r²SCAN+U+rVV10 single point with band energies, 5 runs (20 atoms, 90 k-points, spin-polarised): from 40 s (bands at 61 k-points) to 2.7 min (bands at 320 k-points) on 16 vCPUs, summing to 5.9 min.", "BoltzTraP2, band interpolation and Boltzmann transport (20 atoms, 14 bands, 571 irreducible k-points): 8 s on 4 vCPUs (Intel Xeon).", "Together these used 95 vCPU-minutes."]}}